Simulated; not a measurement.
{"property": "how strain changes a point defect's energies", "host": "zinc-blende CdTe", "formula": "CdTe", "defect": "In on a site of Cd paired with P on a site of Te", "symbol": "In_Cd–P_Te", "method": "Plane-wave PAW DFT, in a supercell of 256 sites with one k-point away from Γ, Gaussian smearing of 0.01 eV and no symmetry, at 0 K and without vibrations, dispersion or spin–orbit coupling. Each charge starts from its own lowest site, structure and spin, which a search of many sites, rebonded shapes and random moves had found in r²SCAN and HSE06, without strain and with an older build. HSE06 relaxed the atoms to 0.005 eV/Å without strain, and to 0.01 at each strain of the series. DD-r²SCAN and r²SCAN each moved the atoms again, without strain. Each method has its own lattice and elastic constants, and its cutoff's middle is 390 eV in HSE06, 450 eV in DD-r²SCAN and 450 eV in r²SCAN. DD-r²SCAN is a dielectric-dependent global hybrid on r²SCAN, whose 13.3% of exact exchange is the inverse of r²SCAN's optical permittivity. Each relaxed cell was searched for lower electronic states. A strained one starts from the unstrained structure and magnetic order, so another form may come lower under strain. Dipoles come from the stress less the perfect supercell's, averaged over the defect's own symmetry.", "known_error": "Against measurements, and as a share of their mean size, HSE06 missed the volumes of 12 dopants in Si, Ge, GaAs and diamond by 20% on average, the pressure shifts of 16 levels in Si, Ge, GaAs and InP by 19%, and the traceless dipoles of 6 defects in Si and diamond by 26%, with every clear sign right. Most of those levels' shifts are largely the band's own. No other host was checked, and so no oxide or nitride.", "definitions": "Strain and stress are positive in tension. The conventional cell's a lies along x and its b in the plane of x and y, and tensors are listed as xx, yy, zz, yz, xz and xy. The elastic dipole is minus the formation energy's slope in the strain, with the atoms' chemical potentials fixed. The relaxation volume is that energy's slope in the pressure, where 1 Å³ is 6.24 meV/GPa. It's the crystal's change of volume at a fixed number of sites. An atom's listed neighbours are only its nearest, and may leave out bonds that are over about a tenth longer. Under biaxial strain the crystal is a film on the named plane with a free face, and under uniaxial stress a bar along the named direction with free sides, both by linear elasticity. Slopes are for the printed orientation under each equivalent plane or direction. The series takes at each sign the one that lowers the energy most, as if the defect could turn.", "notes": [], "host_crystal": {"space_group": "F-43m", "a_b_c_Å": {"HSE06": [6.564, 6.564, 6.564], "DD-r²SCAN": [6.542, 6.542, 6.542], "r²SCAN": [6.557, 6.557, 6.557]}, "volume_per_atom_Å3": {"HSE06": 35.35, "DD-r²SCAN": 34.99, "r²SCAN": 35.25}, "bulk_modulus_GPa": {"HSE06": 40, "DD-r²SCAN": 42, "r²SCAN": 40}, "elastic_constants_in_HSE06_GPa": {"C11": 52, "C12": 33, "C44": 20}, "band_gap_eV": {"HSE06": 1.5, "DD-r²SCAN": 1.83, "r²SCAN": 1.17}, "gap_under_pressure_meV_per_GPa": {"HSE06": 86.0, "DD-r²SCAN": 83.7, "r²SCAN": 79.7}}, "states": [{"charge": 0, "net_spin_μB": 0, "structure_in_HSE06": {"point_group_within_0.04_Å": "3m", "in_words": "One In has 1 P at 2.51 Å and 3 Te at 2.87 Å, and lies 0.31 Å from a site of Cd, which in the perfect crystal has 4 neighbours at a mean 2.84 Å. One P has 1 In at 2.51 Å and 3 Cd at 2.55 Å, and lies on a site of Te, which in the perfect crystal has 4 neighbours at a mean 2.84 Å.", "nearest_atoms_Å": ["In -0.72 0.72 -0.72", "P 0.72 -0.72 0.72", "Cd -0.76 -2.19 2.19", "Cd 2.19 0.76 2.19", "Cd 2.19 -2.19 -0.76", "Te -2.48 -0.71 -2.48", "Te 0.71 2.48 -2.48", "Te -2.48 2.48 0.71"]}, "Bader_charges_and_volumes_in_HSE06": "In +0.91 e and 24.7 Å³; P -0.86 e and 32.3 Å³; the perfect host's Cd +0.63 e and 24.9 Å³; the perfect host's Te -0.63 e and 45.7 Å³", "elastic_dipole_eV": {"HSE06": [-5.3, -5.3, -5.3, 0.2, -0.2, 0.2], "DD-r²SCAN": [-5.5, -5.5, -5.5, 0.2, -0.2, 0.2], "r²SCAN": [-5.3, -5.3, -5.3, 0.2, -0.2, 0.2]}, "relaxation_volume_Å3": {"HSE06": -21.4, "DD-r²SCAN": -21.1, "r²SCAN": -21.1}, "slopes_of_the_formation_energy": {"meV_per_%_of_biaxial_strain": {"(0 0 1), (0 1 0), (1 0 0)": {"HSE06": 37, "DD-r²SCAN": 36, "r²SCAN": 35}}, "meV_per_%_of_strain_under_uniaxial_stress": {"[1 1 0], [1 0 -1], [0 1 1]": {"HSE06": 16, "DD-r²SCAN": 16, "r²SCAN": 15}, "[1 -1 0], [0 1 -1], [1 0 1]": {"HSE06": 21, "DD-r²SCAN": 21, "r²SCAN": 20}}}}], "agreement_of_the_methods": "Each of the defect's volumes and slopes has 3 methods. Of the 4 that aren't close to zero, they agree on every sign, and their range is a median 5% of the largest size.", "series_in_HSE06": {"hydrostatic_pressure": {"volume_change_%": [-1.5, 0.0, 1.5], "pressure_GPa": [0.61, 0.0, -0.57], "band_gap_eV": [1.552, 1.501, 1.45], "charge_0": {"change_in_formation_energy_meV": [-81, 0, 78], "mean_distance_from_In_to_its_1_nearest_P_Å": [2.502, 2.512, 2.523], "mean_distance_from_P_to_its_1_nearest_In_Å": [2.502, 2.512, 2.523]}}, "biaxial_strain_on_(0 0 1)_unless_another_is_named": {"strain_%": [-2.0, -1.0, 0.0, 1.0, 2.0], "stress_GPa": [-0.88, -0.43, 0.0, 0.41, 0.79], "volume_change_per_unit_strain": 0.7, "band_gap_eV": [1.487, 1.497, 1.501, 1.427, 1.356], "charge_0": {"change_in_formation_energy_meV": [-72, -37, 0, 38, 76], "mean_distance_from_In_to_its_1_nearest_P_Å": [2.503, 2.508, 2.512, 2.517, 2.522], "mean_distance_from_P_to_its_1_nearest_In_Å": [2.503, 2.508, 2.512, 2.517, 2.522]}}, "uniaxial_stress_along_[1 1 0]_unless_another_is_named": {"strain_%": [-1.0, 0.0, 1.0], "stress_GPa": [-0.42, 0.0, 0.41], "volume_change_per_unit_strain": 0.35, "band_gap_eV": [1.472, 1.501, 1.464], "charge_0": {"direction": ["[1 -1 0]", null, "[1 1 0]"], "change_in_formation_energy_meV": [-20, 0, 16], "mean_distance_from_In_to_its_1_nearest_P_Å": [2.509, 2.512, 2.513], "mean_distance_from_P_to_its_1_nearest_In_Å": [2.509, 2.512, 2.513]}}}, "run_times": ["HSE06 relaxation and search for lower states of the perfect supercell, in the DFT code (256 atoms): 171 s on one H100.", "HSE06 relaxation and search for lower states, in the DFT code (256 atoms): 176 s on one H100.", "HSE06 relaxations and searches for lower states under strain of the perfect supercell, in the DFT code, 4 runs (256 atoms): 313 to 651 s each on one H100.", "HSE06 relaxations and searches for lower states under strain, in the DFT code (256 atoms): 1,335 s on one H100.", "DD-r²SCAN relaxation and search for lower states of the perfect supercell, in the DFT code (256 atoms): 246 s on one H100.", "DD-r²SCAN relaxation and search for lower states, in the DFT code (256 atoms): 264 s on one H100.", "r²SCAN relaxation and search for lower states of the perfect supercell, in the DFT code (256 atoms): 874 s on 32 vCPUs (Intel Xeon).", "r²SCAN relaxation and search for lower states, in the DFT code (256 atoms): 786 s on 32 vCPUs (AMD EPYC 9755)."]}